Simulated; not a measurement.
{"formula": "CeTeCl", "space_group": "Pnma", "property": "band gap and magnetic moments under pressure", "method": {"name": "r²SCAN+rVV10, from cells of slightly less and more volume with the shape and atoms relaxed, at 0 K", "program": "dft", "known_error": "In our tests of r²SCAN on nine mostly stiff crystals without moments, the gap's dE/d ln V was on average 1.0 eV from the measured one and its dE/dP 7 meV per GPa, though a soft crystal's error per GPa can be many times that, and those tests say nothing of a magnet's slopes."}, "notes": ["The slopes leave out spin–orbit coupling, which can change them.", "The remaining notes are on the crystal's structure and ground state.", "r²SCAN leaves the 4f electron of trivalent Ce at the Fermi level, which can make an insulator a metal. A partly filled 4f shell has several states in r²SCAN, and a calculation can end in one that is up to 0.1 eV per atom above the lowest.", "With spin–orbit coupling a gap in r²SCAN+rVV10 is usually too narrow, so it needn't be nearer the real one than the gap without.", "r²SCAN+rVV10 can choose the wrong magnetic order, or give one to a crystal that really has none."], "caution": "The crystal's structure or ground state is in some doubt; see the notes after the results.", "values": {"gap_slope_with_pressure_meV_per_GPa": null, "gap_slope_with_log_volume_eV": null, "least_direct_gap_slope_with_log_volume_eV": null, "log_moment_slope_with_log_volume": null, "hydrostatic_bulk_modulus_GPa": null}, "structure": {"cell": {"a": 7.911, "b": 4.468, "c": 9.347}, "sites": [["Ce", "4c", 0.238, 0.25, 0.1316], ["Te", "4c", 0.4626, 0.25, 0.8318], ["Cl", "4c", 0.3645, 0.25, 0.4408]], "relaxed_in": "r²SCAN+rVV10", "starting_structure": "a calculated one from the Materials Project"}, "ground_state": {"method": "r²SCAN+rVV10", "program": "dft", "energy_above_hull_meV_per_atom": 0, "band_gap_eV": 0.92, "band_gap_with_spin_orbit_eV": 0.8, "magnetic_order": "antiferromagnetic", "kind_of_order_is_decided_in_this_method": false}, "notes_on_the_results": {"notes": ["The moments end in another state, even with no strain, so the numbers that follow may be far off, and don't count as results. With 2% less and more volume (steps of 0.02 in ln V), and the shape and atoms relaxed, in the same magnetic order, the pressure changes by +1.30 and −1.19 GPa, which is a bulk modulus of 62.2 GPa. Each 1% of volume changes a by 0.32%, b by 0.31% and c by 0.37%. With no strain, the r²SCAN+rVV10 gap comes out at 0.79 eV when the crystal is relaxed again, and not 0.92, so no slope is given. From the squeezed cell to the stretched one, the conduction bands begin 0.849, 0.787 and 0.869 eV above the top of the valence bands. The integral of the spin density's size, which is 0.38 μB per atom, changes by −2.52% when squeezed and by +0.29% when stretched, but some spins turn over, so no slope is given.", "The remaining notes are on the crystal's structure and ground state.", "The magnetic order is undecided, since the states that were compared may fill their orbitals differently.", "The ground state's band edges weren't searched for again with spin–orbit coupling, so its gap with that may be too wide.", "Beside the open 4f shell of trivalent Ce, the gap in r²SCAN+rVV10 usually opens at the 4f levels, and one of this size was typically a third of HSE06's in our tests."]}, "run_times": {"this_property": ["r²SCAN+rVV10 relaxation in a fixed cell, with its SCF unconverged, 9 runs (24 atoms, 60 k-points, spin-polarised): 6.8 to 9.2 min each on 16 vCPUs (AMD EPYC), summing to 70 min.", "r²SCAN+rVV10 relaxation in a fixed cell, 9 runs (24 atoms, 60 k-points, spin-polarised): from 24 min to 34 min (both of those: 3 steps) on 32 vCPUs (AMD EPYC), summing to 4.3 h.", "r²SCAN+rVV10 single point with band energies, 3 runs (24 atoms, 60 k-points, spin-polarised): from 27 min (bands at 44 k-points) to 39 min (bands at 56 k-points) on 16 vCPUs (AMD EPYC), summing to 97 min.", "Together these used 182 vCPU-hours."]}}